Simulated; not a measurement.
{"formula": "HfMn4Ni15", "space_group": "P4/mmm", "property": "relaxed structure and formation energy", "method": {"name": "r²SCAN", "program": "dft", "known_error": "On magnetic metals in our tests, it missed measured formation enthalpies by 0.08 eV per atom and volumes by 2% on average. Its competing phases and elements may have used any of our builds. Put on one zero, their energies agreed within 0.13 meV per atom in nine of ten, but about one magnetic run in fifty ended in another state."}, "notes": ["A learned potential took the relaxation's first steps, and DFT finished it. No distortion of lower symmetry was looked for, except any that an order of spins or orbitals brings, so the crystal may be unstable against one.", "The values with spin–orbit coupling rest on a further run, with no atom moved and the spins started along c. All the others leave it out.", "The hull is built from a list of measured and predicted phases of these elements, in the same method. Most of those were relaxed by a learned potential and then loosely by DFT, which in a few left the potential's cell as it was.", "In our tests the cohesive energies of 22 transition metals missed by 0.4 eV per atom on average, and a compound carries its elements' errors in proportion.", "The states at the Fermi level are averaged over about 0.1 eV.", "A label such as Mn1 counts that element's sites, in the structure's order.", "The formation energy is relative to hcp Hf, antiferromagnetic δ-Mn (lower in r²SCAN than its usual form) and ferromagnetic fcc Ni.", "Our list of phases has no other structure of this formula, so none was compared.", "r²SCAN can give a metal moments that are too large, or that the real one lacks, and can choose the wrong order."], "caution": "Some of these results are doubtful; see the notes after them.", "structure": {"cell": {"a": 3.59, "c": 17.815}, "sites": [["Hf", "1a", 0, 0, 0], ["Mn", "2g", 0, 0, 0.2062], ["Mn", "2g", 0, 0, 0.4019], ["Ni", "1c", 0.5, 0.5, 0], ["Ni", "2e", 0, 0.5, 0.5], ["Ni", "2h", 0.5, 0.5, 0.2044], ["Ni", "2h", 0.5, 0.5, 0.4017], ["Ni", "4i", 0, 0.5, 0.1068], ["Ni", "4i", 0, 0.5, 0.3036]], "relaxed_in": "r²SCAN", "before_relaxation": {"source": "a calculated one from the Alexandria database", "space_group": "P4/mmm", "cell": {"a": 3.61, "c": 17.928}, "sites": [["Hf", "1a", 0, 0, 0], ["Mn", "2g", 0, 0, 0.2061], ["Mn", "2g", 0, 0, 0.4017], ["Ni", "1c", 0.5, 0.5, 0], ["Ni", "2e", 0, 0.5, 0.5], ["Ni", "2h", 0.5, 0.5, 0.2048], ["Ni", "2h", 0.5, 0.5, 0.4019], ["Ni", "4i", 0, 0.5, 0.107], ["Ni", "4i", 0, 0.5, 0.3039]]}}, "values": {"formation_energy_eV_per_atom": -0.243, "energy_above_hull_meV_per_atom": 19, "cohesive_energy_eV_per_atom": 4.7, "band_gap_eV": 0.0, "states_at_fermi_level_per_eV_per_atom": 0.41, "unenhanced_sommerfeld_coefficient_mJ_per_K2_per_mol_of_atoms": 0.97, "density_g_per_cm3": 9.25, "volume_Å3_per_atom": 11.48, "magnetic_order": "ferromagnetic", "kind_of_order_is_decided_in_this_method": false, "net_moment_μB_per_formula_unit": 22.18, "formation_energy_with_spin_orbit_eV_per_atom": -0.244, "band_gap_with_spin_orbit_eV": 0.0, "states_at_fermi_level_with_spin_orbit_per_eV_per_atom": 0.43, "dimensions_of_bonding": 3, "is_polar": false, "nearest_neighbours_Å": {"Mn–Ni": 2.5, "Ni–Ni": 2.5, "Hf–Ni": 2.54}, "neighbours": {"Hf": "12 Ni (4 at 2.54 and 8 at 2.62 Å) [cuboctahedron]", "Mn1 and Mn2": "12 Ni at 2.50 to 2.54 Å [cuboctahedron]", "Ni1": "4 Hf at 2.54 Å and 8 Ni at 2.62 Å [cuboctahedron]", "Ni2 and Ni6": "4 Mn at 2.50 to 2.51 Å and 8 Ni at 2.51 to 2.54 Å [cuboctahedron]", "Ni3 and Ni4": "8 Ni at 2.50 to 2.52 Å and 4 Mn at 2.54 Å [cuboctahedron]", "Ni5": "8 Ni (2 at 2.50, 4 at 2.54 and 2 at 2.62 Å), 2 Mn at 2.52 Å and 2 Hf at 2.62 Å [cuboctahedron]"}, "shortest_distances_of_other_pairs_Å": {"Mn–Mn": 3.49, "Hf–Hf": 3.59, "Hf–Mn": 3.67}, "lowest_mixture_of_other_formulas": [{"formula": "MnNi3", "space_group": "Pm-3m", "share_of_atoms": 0.8, "formation_energy_eV_per_atom": -0.203, "structure_is_from": "the Materials Project"}, {"formula": "HfNi3", "space_group": "R-3m", "share_of_atoms": 0.2, "formation_energy_eV_per_atom": -0.498, "structure_is_from": "the Materials Project"}], "energy_above_that_mixture_meV_per_atom": 19}, "notes_on_the_results": {"notes": ["The relaxed crystal is itself among the listed phases, one from Alexandria.", "The magnetic order is undecided, since the lowest states are too close to rank with confidence."]}, "run_times": {"relaxation_and_ground_state": ["The learned potential PET-OMat, first guess at the structure, which DFT may not use (20 atoms): 15 s on 4 vCPUs (AMD EPYC).", "r²SCAN single point, 9 runs (20 atoms, spin-polarised): from 22 s (50 k-points) to 2.1 min (1,014 k-points) on 4 vCPUs (Intel Xeon), summing to 8.8 min.", "r²SCAN single point, 23 runs (spin-polarised): from 9 s (20 atoms, 196 k-points, light settings) to 3.1 min (40 atoms, 98 k-points, light settings) on 16 vCPUs, summing to 22 min.", "r²SCAN single point, 2 runs (spin-polarised): 5 s (20 atoms, 968 k-points) and 10 s (80 atoms, 64 k-points, light settings) on one H100 GPU.", "r²SCAN relaxation (20 atoms, 256 k-points, spin-polarised, 5 steps): 98 s on 4 vCPUs (Intel Xeon 6975P-C).", "r²SCAN single point with band energies (20 atoms, 968 k-points, bands at 124 k-points, spin-polarised): 4.8 min on 4 vCPUs (Intel Xeon).", "r²SCAN single point with density of states (20 atoms, 98 k-points, 784-point k-mesh for the density of states, spin-polarised): 2.1 min on 4 vCPUs (Intel Xeon Platinum 8488C).", "r²SCAN+SOC single point with density of states (20 atoms, 98 k-points, 784-point k-mesh for the density of states): 7 s on one H100 GPU.", "Together these used 7.0 vCPU-hours and 21 s of an H100."]}}